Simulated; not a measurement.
{"step": "Ru(C2H5)Cp(CO)2* + H* → Ru(C2H5)(CO)2* + CpH*", "covered_by": "H*, 16 in the cell, or 10.1 a nm²", "abbreviations": {"CpH": "cyclopentadiene, C5H6", "Cp": "cyclopentadienyl, C5H5"}, "face": "Ru(0001)", "about": "Part of a network of reactions for the thermal atomic layer deposition of Ru on itself. The slab was cut from the crystal at rev-vdW-DF2's lattice (a = 2.711, c = 4.276 Å), and is 6.4 Å thick, with its lowest 50% of atoms held. In rev-vdW-DF2's tests of this slab with Cl, CO and an adatom, a finer k-mesh than the energies' moved an energy of adsorption by up to 0.01 eV (0.5%), a wider cell (where the site was the same) by 0.01 eV (0.6%), and more held layers by 0.07 eV (3.3%), where the percentages are of those energies' mean size.", "method": "Plane-wave PAW DFT in our DFT code. rev-vdW-DF2 made the structures and vibrations, from starts that learned potentials proposed, and r²SCAN+rVV10, optB88-vdW and RPBE are single points on those structures. optB88-vdW is close kin to rev-vdW-DF2, so their agreement shows little. RPBE has no dispersion, so it binds large fragments too weakly, to the slab and to each other. A star marks what is adsorbed. Energies are electronic, with no zero-point energy unless they say so. PET-MAD ran with D3 dispersion. The slab is Ru100, with its lowest 50 atoms held, in a cell of 1.59 nm² by 27.5 Å, with a dipole correction. Its k-mesh is 2×2 shifted for structures and 3×3 shifted for energies, which are extrapolated from a Gaussian smearing of 0.2 eV. Each energy had a search for lower electronic states. rev-vdW-DF2's also tested for a magnet, and the other methods have spin only where it found one. In a bond or a structure the slab's atoms are marked (s) and the layer's (l), and z is from the slab's highest atom under the layer alone. Atoms count as bonded within 1.22 times the sum of their covalent radii plus 0.1 Å, and hollows of different stacking aren't told apart. Wavenumbers are with the slab held still, so by the reduced mass the stretch of a bond to one of its atoms is too low, by up to about half where that atom is much the lighter. The layer is held still too, so the stretch of a heavy atom's bond to one of its light atoms can be several times too low. The layer's copies are spectators, and whatever the equation names is added to them. Every structure has that same count, which stay whole on the slab but are arranged anew, and its energy is taken against the layer alone, as its own search arranged it, which needn't be the lowest way. What is added can squeeze the spectators into the rest of a small cell, which can cost more than on a wide face at this coverage. Only a metal atom that is added, bare or in a complex, may bond to spectators, and not if one of its ligands is their like. Any other bond to one counts as another species, and so as another step. Whether such a layer would form, or last at a process's temperature, isn't tested here. Each reactant and product is at its lowest found, in a cell of its own with the whole layer. But Ru(C2H5)Cp(CO)2* was sought by landing the free molecule, so a lower form may lie behind a barrier. A path may pass through such a form, and the values still count from the given one.", "the_layer_alone_in_rev-vdW-DF2": {"copies_by_their_bonds": {"H to 3 Ru": 16}}, "search": "The learned potential PET-MAD began 32 scans, tried tops in 80 further arrangements of the spectators, and refined the lowest. DFT tried 2 of its lowest paths, and a lower one may exist. Moves between sites, of the spectators too, are taken to be faster than the step.", "known_errors": ["Against 15 barriers of small molecules on Ru, Rh, Ir and NiAl, derived from measurements (three are those of functionals that match molecular beams, one of them RPBE), the mean absolute error was 0.41 eV (46% of the mean size) in rev-vdW-DF2, 0.50 (55%) in r²SCAN+rVV10, 0.35 (39%) in optB88-vdW and 0.16 (18%) in RPBE. On average rev-vdW-DF2 put the 7 from the gas 0.56 eV (77%) too low, the 5 splittings on the surface 0.29 eV (31%) too low and the 3 recombinations 0.28 eV (22%) too high. In rev-vdW-DF2, 29 differences between them of over 0.2 eV (0.87 on average) were 58% off, and 86% had the right sign. So rev-vdW-DF2 missed our pass mark (0.2 eV and 25%, with differences under 50% off and 85% right in sign). RPBE met it. Trends between faces are barely tested. No measured case had a halogen, a precursor or a large ligand, or was on Mo or a silicide.", "In all 26 whole reactions that were checked against tabulated enthalpies (of metal halides, carbonyls and RuO₄), all four methods put the way from the gaseous precursor to the film too far uphill, by a mean 1.6 to 1.9 eV a molecule (47% to 57% of the mean size). Their spread doesn't show this error, and how it's shared among the steps is unknown.", "That check is of clean faces. Among spectators only two values were checked, water's binding among O on Ru and CO's barrier to burning among O on Rh (with 0.44 of a layer, against the measured 0.5), and the mean absolute error was 0.18 eV (20% of the mean size) in rev-vdW-DF2, 0.33 (37%) in r²SCAN+rVV10, 0.18 (21%) in optB88-vdW and 0.27 (30%) in RPBE. These are too few for a pass.", "A lower arrangement may exist. A fragment that is no step's reactant has seldom had such a start.", "Of 161 random states and tops on covered faces, a search twice as long from another seed found one lower by over 0.1 eV for 29 (18%), by 1.12 eV at most, and only a higher one for 25. It found one for 1 of the 2 that had none.", "In 14 random cases with no spin in the narrower cells, VASP's r²SCAN+rVV10 gave the saddles' heights over their two ends within 0.008 eV of this program's on average (1.0% of their mean size), and 0.04 eV at worst."], "outcome": "On the lowest proposed path DFT couldn't converge this step's saddle, so the barrier is only an estimate, which may be too high or too low. The top is no stationary point: DFT relaxed it with its reacting coordinates held where PET-MAD's path was highest, and with springs on any other bond within the adsorbate that was about to part. ", "in_rev-vdW-DF2": {"apart": {"Ru(C2H5)Cp(CO)2*": "Ru to 3 Ru; C to 3 Ru; O to 1 Ru; C to 1 Ru", "H*": "H to 3 Ru"}, "at_the_top": {"bonds_to_the_slab_Å": {"Ru1–Ru(s)": [2.6, 2.65, 2.96], "C19–Ru(s)": [2.11, 2.13, 2.44], "O20–Ru(s)": [2.21], "C21–Ru(s)": [2.04]}, "own_bonds_Å": {"Ru1–C2": 2.1, "Ru1–C5": 2.35, "C2–C5": 1.49, "Ru1–H8": 1.87, "C5–H8": 1.2, "C9–C11": 1.36, "C11–C13": 1.5, "C13–C15": 1.49, "C9–C17": 1.45, "C15–C17": 1.36, "Ru1–C19": 2.04, "C19–O20": 1.26, "Ru1–C21": 2.01, "C21–O22": 1.19}, "bader_charge_e": -0.48, "bader_charges_e": {"Ru1": 0.53, "C2": -0.12, "C5": -0.05, "C9": -0.03, "C11": -0.1, "C13": -0.0, "C15": -0.04, "C17": -0.04, "C19": 0.4, "O20": -1.06, "C21": 0.71, "O22": -1.1}, "work_function_eV": {"the_layer_alone": 5.28, "with_it": 4.54}, "wavenumbers_cm-1": "24 36 54 56 63 69 89 105 109 114 160 164 178 208 241 281 323 338 349 369 372 403 412 443 484 513 526 669 684 749 797 800 838 862 913 917 920 934 951 1015 1043 1054 1065 1072 1096 1109 1214 1276 1297 1321 1330 1368 1391 1432 1458 1552 1583 1737 2069 2907 2967 2976 3037 3053 3098 3110 3112 3120 3135", "to_the_nearest_spectators_Å": ["H12–H(l) 2.13", "O20–H(l) 2.50", "H14–H(l) 2.61"]}}, "notes": ["Some of the clean face's values are from a cell of another width.", "The clean face's top is no saddle."], "run_times": ["a search for a fragment's layers with the learned potential PET-MAD (138 atoms): 2,236 s on 16 vCPUs (AMD EPYC).", "anneals by molecular dynamics, and relaxations with a learned potential, and not DFT (116 atoms): 110 s on one shared H100.", "relaxations with a learned potential, and not DFT (116 atoms): 1 s on one shared H100.", "rev-vdW-DF2 relaxation of a slab in our DFT code, 5 runs (116 atoms): 65 to 143 s each on 16 vCPUs (AMD EPYC, Intel Xeon).", "rev-vdW-DF2 single point on a slab in our DFT code, with a search for lower electronic states, 4 runs (116 to 139 atoms): 39 to 1,964 s each on 16 vCPUs (AMD EPYC, Intel Xeon).", "a search for a fragment's poses with the learned potential PET-MAD (122 atoms): 853 s on 16 vCPUs (AMD EPYC).", "a search for a step's saddles with the learned potential PET-MAD, 3 runs (123 to 139 atoms): 4,705 to 4,809 s each on 16 vCPUs (AMD EPYC).", "a search for a fragment's poses among spectators with the learned potential PET-MAD (138 atoms): 1,581 s on 16 vCPUs (AMD EPYC).", "rev-vdW-DF2 search for a saddle and its ends in our DFT code, with the learned potential PET-MAD choosing the steps (139 atoms): 11,756 s on 16 vCPUs (Intel Xeon).", "r²SCAN+rVV10 single point on a slab in our DFT code, with a search for lower electronic states, 2 runs (116 to 139 atoms): 326 to 405 s each on 16 vCPUs (AMD EPYC).", "optB88-vdW single point on a slab in our DFT code, with a search for lower electronic states, 2 runs (116 to 139 atoms): 128 to 344 s each on 16 vCPUs (AMD EPYC, Intel Xeon).", "RPBE single point on a slab in our DFT code, with a search for lower electronic states, 2 runs (116 to 139 atoms): 71 to 222 s each on 16 vCPUs (AMD EPYC, Intel Xeon).", "rev-vdW-DF2 force constants of an adsorbate by finite differences in our DFT code, 4 runs (139 atoms): 1,189 to 4,920 s each on 16 vCPUs (AMD EPYC, Intel Xeon)."]}